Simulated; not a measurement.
{"formula": "Na2PdC2", "space_group": "P-3m1", "property": "infrared spectrum", "method": {"name": "r²SCAN, from the harmonic vibrations at Γ and the Born charges", "program": "dft", "known_error": "In our tests of r²SCAN on 200 measured infrared and Raman lines of 41 crystals, half of the frequencies were within 1.6% and nine in ten within 7%, soft ones worst, but no intensity was compared with a measurement."}, "notes": ["By symmetry, the optical modes are 2A1g + 2Eg, seen in Raman spectra alone; and 2A2u + 2Eu, seen in infrared spectra alone.", "Only a few kinds of bond are examined in naming a mode's motion, so it may also stretch others.", "The lines are at their harmonic, transverse frequencies. Stability away from Γ wasn't calculated. Intensities are areas, averaged over directions and for a mole of the formula as it's written. A relative one has the largest as 100, and is null where symmetry forbids the line. Brackets give the direction of the field that is absorbed. Only the main shares of the kinetic energy are given.", "The remaining notes are on the crystal's structure and ground state.", "In an intermetallic compound, boride, carbide or silicide of a transition metal, the gap in r²SCAN can be too wide as well as too narrow."], "values": {"infrared_active_lines": 4, "strongest_line_cm-1": 324, "its_intensity_km_per_mol": 288, "total_intensity_km_per_mol": 643, "highest_polar_longitudinal_frequency_cm-1": 525, "lines": [{"frequency_cm-1": 91, "symmetry": "A2u (∥ c)", "relative_intensity": 38, "raman_active": false, "kinetic_energy": "Na 74%, Pd 21%"}, {"frequency_cm-1": 158, "symmetry": "A1g", "relative_intensity": null, "raman_active": true, "kinetic_energy": "Na 100%"}, {"frequency_cm-1": 171, "symmetry": "Eg", "relative_intensity": null, "raman_active": true, "kinetic_energy": "Na 95%"}, {"frequency_cm-1": 173, "symmetry": "Eu (⊥ c)", "relative_intensity": 55, "raman_active": false, "kinetic_energy": "Na 67%, Pd 32%"}, {"frequency_cm-1": 324, "symmetry": "Eu (⊥ c)", "relative_intensity": 100, "raman_active": false, "kinetic_energy": "C 86%", "motion": "shifts C₂ groups"}, {"frequency_cm-1": 372, "symmetry": "Eg", "relative_intensity": null, "raman_active": true, "kinetic_energy": "C 95%", "motion": "turns C₂ groups"}, {"frequency_cm-1": 521, "symmetry": "A2u (∥ c)", "relative_intensity": 30, "raman_active": false, "kinetic_energy": "C 81%, Pd 19%", "motion": "shifts C₂ groups"}, {"frequency_cm-1": 1886, "symmetry": "A1g", "relative_intensity": null, "raman_active": true, "kinetic_energy": "C 100%", "motion": "stretches C–C"}]}, "structure": {"cell": {"a": 4.44, "c": 5.245}, "sites": [["Na", "2d", "1/3", "2/3", 0.2812], ["Pd", "1a", 0, 0, 0], ["C", "2c", 0, 0, 0.3799]], "relaxed_in": "r²SCAN", "starting_structure": "a calculated one from the Materials Project"}, "measured": ["The measured highest zone-centre phonon that isn't an LO mode is 1862 cm⁻¹, the C–C stretch (quoted by Billetter, thesis, 2010).", "A measured frequency includes anharmonicity, which a harmonic one leaves out, and a mode that the measurement doesn't see can lie higher."], "ground_state": {"method": "r²SCAN", "program": "dft", "energy_above_hull_meV_per_atom": 23, "magnetic_order": "none"}, "notes_on_the_results": {"notes": ["The Born charges, as means over directions and each element's atoms, are 1.08 for Na, −1.37 for Pd and −0.40 for C. A line's dipole needn't follow from the mean Born charges, since their principal values run from −2.91 to −0.60 for Pd and from −0.83 to 0.47 for C."]}, "run_times": {"this_property": ["r²SCAN DFPT Γ-point phonons, permittivity and Born charges with their ground state (5 atoms, 288 k-points, 972-point k-mesh for the density and further k-points of its own for the field's response): 2.8 min on 4 vCPUs (Intel Xeon Platinum 8488C)."]}}